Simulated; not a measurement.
{"formula": "Na2BaTi2Si4O14", "space_group": "Ima2", "property": "infrared spectrum", "method": {"name": "r²SCAN, from the harmonic vibrations at Γ and the Born charges", "program": "dft", "known_error": "In our tests of r²SCAN on 200 measured infrared and Raman lines of 41 crystals, half of the frequencies were within 1.6% and nine in ten within 7%, soft ones worst, but no intensity was compared with a measurement."}, "notes": ["By symmetry, the optical modes are 31A2, seen in Raman spectra alone; and 36A1 + 31B1 + 37B2, seen in both Raman and infrared spectra.", "Only a few kinds of bond are examined in naming a mode's motion, so it may also stretch others.", "The lines are at their harmonic, transverse frequencies, and a negative one is imaginary. Stability away from Γ wasn't calculated. Intensities are areas, averaged over directions and for a mole of the formula as it's written. A relative one has the largest as 100, and is null where symmetry forbids the line. Brackets give the direction of the field that is absorbed. Only the main shares of the kinetic energy are given.", "The remaining notes are on the crystal's structure and ground state.", "In a wide-gap oxide of Ti, V, Nb, Ta, Mo or W, the gap in r²SCAN is typically 0 to 15% below the measured edge of absorption, by our tests."], "caution": "Some of these results are doubtful; see the notes after them.", "structure": {"cell": {"a": 10.413, "b": 13.918, "c": 8.1}, "sites": [["Na", "4a", 0, 0, 0], ["Na", "4b", 0.25, 0.1509, 0.0064], ["Ba", "4b", 0.25, 0.7489, 0.5015], ["Ti", "4b", 0.25, 0.5316, 0.7725], ["Ti", "4b", 0.25, 0.5333, 0.2747], ["Si", "8c", 0.0297, 0.1445, 0.2962], ["Si", "8c", 0.0298, 0.1452, 0.6925], ["O", "4b", 0.25, 0.5343, 0.9838], ["O", "4b", 0.25, 0.5474, 0.4856], ["O", "8c", 0.0367, 0.1409, 0.4943], ["O", "8c", 0.0892, 0.2492, 0.2422], ["O", "8c", 0.1173, 0.0659, 0.7809], ["O", "8c", 0.1192, 0.0647, 0.2121], ["O", "8c", 0.1188, 0.6387, 0.7383], ["O", "8c", 0.1191, 0.6405, 0.2478]], "relaxed_in": "r²SCAN", "starting_structure": "a calculated one from the Materials Project"}, "values": {"infrared_active_lines": 104, "strongest_line_cm-1": null, "as_calculated_for_the_unstable_structure": {"strongest_line_cm-1": 938, "its_intensity_km_per_mol": 3906, "total_intensity_km_per_mol": 21179, "highest_polar_longitudinal_frequency_cm-1": 1235, "lines": [{"frequency_cm-1": -80, "symmetry": "B2 (∥ b)", "relative_intensity": 0, "raman_active": true, "kinetic_energy": "O 93%"}, {"frequency_cm-1": -75, "symmetry": "A2", "relative_intensity": null, "raman_active": true, "kinetic_energy": "O 93%"}, {"frequency_cm-1": 72, "symmetry": "B1 (∥ a)", "relative_intensity": 0, "raman_active": true, "kinetic_energy": "O 67%, Na 29%"}, {"frequency_cm-1": 73, "symmetry": "A2", "relative_intensity": null, "raman_active": true, "kinetic_energy": "Ba 90%"}, {"frequency_cm-1": 77, "symmetry": "B1 (∥ a)", "relative_intensity": 3, "raman_active": true, "kinetic_energy": "Na 68%, O 25%"}, {"frequency_cm-1": 79, "symmetry": "A1 (∥ c)", "relative_intensity": 0, "raman_active": true, "kinetic_energy": "Ba 77%, O 17%"}, {"frequency_cm-1": 82, "symmetry": "B2 (∥ b)", "relative_intensity": 1, "raman_active": true, "kinetic_energy": "Na 84%"}, {"frequency_cm-1": 90, "symmetry": "A1 (∥ c)", "relative_intensity": 0, "raman_active": true, "kinetic_energy": "O 68%, Na 17%"}, {"frequency_cm-1": 92, "symmetry": "A1 (∥ c)", "relative_intensity": 1, "raman_active": true, "kinetic_energy": "Ba 75%"}, {"frequency_cm-1": 98, "symmetry": "B1 (∥ a)", "relative_intensity": 0, "raman_active": true, "kinetic_energy": "Ba 71%"}, {"frequency_cm-1": 102, "symmetry": "B2 (∥ b)", "relative_intensity": 4, "raman_active": true, "kinetic_energy": "Na 67%, O 17%"}, {"frequency_cm-1": 105, "symmetry": "B2 (∥ b)", "relative_intensity": 0, "raman_active": true, "kinetic_energy": "O 36%, Na 31%, Ba 29%"}, {"frequency_cm-1": 107, "symmetry": "A1 (∥ c)", "relative_intensity": 1, "raman_active": true, "kinetic_energy": "Na 80%"}, {"frequency_cm-1": 112, "symmetry": "B1 (∥ a)", "relative_intensity": 0, "raman_active": true, "kinetic_energy": "O 71%, Si 16%"}, {"frequency_cm-1": 113, "symmetry": "A2", "relative_intensity": null, "raman_active": true, "kinetic_energy": "O 59%, Na 16%, Si 15%"}, {"frequency_cm-1": 113, "symmetry": "B2 (∥ b)", "relative_intensity": 0, "raman_active": true, "kinetic_energy": "Ba 85%"}, {"frequency_cm-1": 116, "symmetry": "B2 (∥ b)", "relative_intensity": 3, "raman_active": true, "kinetic_energy": "O 37%, Ba 37%"}, {"frequency_cm-1": 120, "symmetry": "A1 (∥ c)", "relative_intensity": 0, "raman_active": true, "kinetic_energy": "Na 62%, O 25%"}, {"frequency_cm-1": 125, "symmetry": "A2", "relative_intensity": null, "raman_active": true, "kinetic_energy": "O 57%, Na 27%"}, {"frequency_cm-1": 126, "symmetry": "B1 (∥ a)", "relative_intensity": 0, "raman_active": true, "kinetic_energy": "O 52%, Si 32%"}, {"frequency_cm-1": 129, "symmetry": "B2 (∥ b)", "relative_intensity": 1, "raman_active": true, "kinetic_energy": "Na 72%"}, {"frequency_cm-1": 146, "symmetry": "B1 (∥ a)", "relative_intensity": 0, "raman_active": true, "kinetic_energy": "Na 50%, O 29%"}, {"frequency_cm-1": 148, "symmetry": "A2", "relative_intensity": null, "raman_active": true, "kinetic_energy": "Na 39%, O 38%"}, {"frequency_cm-1": 149, "symmetry": "A1 (∥ c)", "relative_intensity": 0, "raman_active": true, "kinetic_energy": "O 55%, Ti 28%"}, {"frequency_cm-1": 161, "symmetry": "B2 (∥ b)", "relative_intensity": 0, "raman_active": true, "kinetic_energy": "O 48%, Ti 38%"}, {"frequency_cm-1": 161, "symmetry": "B1 (∥ a)", "relative_intensity": 0, "raman_active": true, "kinetic_energy": "O 53%, Na 18%, Si 17%"}, {"frequency_cm-1": 163, "symmetry": "A2", "relative_intensity": null, "raman_active": true, "kinetic_energy": "O 47%, Na 36%"}, {"frequency_cm-1": 167, "symmetry": "A1 (∥ c)", "relative_intensity": 1, "raman_active": true, "kinetic_energy": "O 48%, Na 29%"}, {"frequency_cm-1": 167, "symmetry": "A2", "relative_intensity": null, "raman_active": true, "kinetic_energy": "O 69%"}, {"frequency_cm-1": 186, "symmetry": "A2", "relative_intensity": null, "raman_active": true, "kinetic_energy": "O 76%, Si 19%"}, {"frequency_cm-1": 193, "symmetry": "B2 (∥ b)", "relative_intensity": 0, "raman_active": true, "kinetic_energy": "O 64%, Si 16%"}, {"frequency_cm-1": 202, "symmetry": "B2 (∥ b)", "relative_intensity": 0, "raman_active": true, "kinetic_energy": "Na 42%, O 37%, Ti 16%"}, {"frequency_cm-1": 208, "symmetry": "A1 (∥ c)", "relative_intensity": 0, "raman_active": true, "kinetic_energy": "O 63%, Ti 30%"}, {"frequency_cm-1": 211, "symmetry": "B1 (∥ a)", "relative_intensity": 0, "raman_active": true, "kinetic_energy": "O 68%, Na 29%"}, {"frequency_cm-1": 215, "symmetry": "A2", "relative_intensity": null, "raman_active": true, "kinetic_energy": "O 62%, Ti 18%, Si 17%"}, {"frequency_cm-1": 216, "symmetry": "B2 (∥ b)", "relative_intensity": 0, "raman_active": true, "kinetic_energy": "O 56%, Si 21%, Ti 20%"}, {"frequency_cm-1": 217, "symmetry": "A1 (∥ c)", "relative_intensity": 2, "raman_active": true, "kinetic_energy": "O 45%, Na 35%"}, {"frequency_cm-1": 225, "symmetry": "A1 (∥ c)", "relative_intensity": 0, "raman_active": true, "kinetic_energy": "Ti 44%, O 31%, Si 21%"}, {"frequency_cm-1": 230, "symmetry": "B1 (∥ a)", "relative_intensity": 0, "raman_active": true, "kinetic_energy": "O 64%, Na 21%"}, {"frequency_cm-1": 235, "symmetry": "A2", "relative_intensity": null, "raman_active": true, "kinetic_energy": "O 81%"}, {"frequency_cm-1": 244, "symmetry": "A1 (∥ c)", "relative_intensity": 0, "raman_active": true, "kinetic_energy": "O 62%, Ti 20%"}, {"frequency_cm-1": 244, "symmetry": "B2 (∥ b)", "relative_intensity": 0, "raman_active": true, "kinetic_energy": "O 68%, Na 21%"}, {"frequency_cm-1": 246, "symmetry": "B1 (∥ a)", "relative_intensity": 2, "raman_active": true, "kinetic_energy": "O 58%, Na 32%"}, {"frequency_cm-1": 254, "symmetry": "B2 (∥ b)", "relative_intensity": 0, "raman_active": true, "kinetic_energy": "O 44%, Ti 42%"}, {"frequency_cm-1": 260, "symmetry": "A1 (∥ c)", "relative_intensity": 0, "raman_active": true, "kinetic_energy": "O 56%, Ti 19%"}, {"frequency_cm-1": 265, "symmetry": "B1 (∥ a)", "relative_intensity": 2, "raman_active": true, "kinetic_energy": "O 89%"}, {"frequency_cm-1": 267, "symmetry": "B2 (∥ b)", "relative_intensity": 0, "raman_active": true, "kinetic_energy": "O 71%"}, {"frequency_cm-1": 269, "symmetry": "A2", "relative_intensity": null, "raman_active": true, "kinetic_energy": "O 53%, Na 27%, Si 16%"}, {"frequency_cm-1": 276, "symmetry": "A1 (∥ c)", "relative_intensity": 0, "raman_active": true, "kinetic_energy": "O 66%, Ti 16%"}, {"frequency_cm-1": 279, "symmetry": "B1 (∥ a)", "relative_intensity": 4, "raman_active": true, "kinetic_energy": "O 85%"}, {"frequency_cm-1": 290, "symmetry": "A1 (∥ c)", "relative_intensity": 0, "raman_active": true, "kinetic_energy": "O 61%, Ti 27%"}, {"frequency_cm-1": 298, "symmetry": "B2 (∥ b)", "relative_intensity": 2, "raman_active": true, "kinetic_energy": "O 56%, Si 19%, Ti 17%"}, {"frequency_cm-1": 301, "symmetry": "A1 (∥ c)", "relative_intensity": 0, "raman_active": true, "kinetic_energy": "O 86%"}, {"frequency_cm-1": 302, "symmetry": "B1 (∥ a)", "relative_intensity": 1, "raman_active": true, "kinetic_energy": "O 71%, Ti 21%"}, {"frequency_cm-1": 302, "symmetry": "A2", "relative_intensity": null, "raman_active": true, "kinetic_energy": "O 76%, Na 16%"}, {"frequency_cm-1": 304, "symmetry": "B1 (∥ a)", "relative_intensity": 10, "raman_active": true, "kinetic_energy": "O 81%"}, {"frequency_cm-1": 306, "symmetry": "A2", "relative_intensity": null, "raman_active": true, "kinetic_energy": "O 82%"}, {"frequency_cm-1": 313, "symmetry": "B1 (∥ a)", "relative_intensity": 0, "raman_active": true, "kinetic_energy": "O 82%"}, {"frequency_cm-1": 321, "symmetry": "A2", "relative_intensity": null, "raman_active": true, "kinetic_energy": "O 51%, Ti 39%"}, {"frequency_cm-1": 322, "symmetry": "A1 (∥ c)", "relative_intensity": 0, "raman_active": true, "kinetic_energy": "O 66%, Ti 18%, Si 15%"}, {"frequency_cm-1": 325, "symmetry": "B2 (∥ b)", "relative_intensity": 2, "raman_active": true, "kinetic_energy": "O 77%, Si 15%"}, {"frequency_cm-1": 327, "symmetry": "B1 (∥ a)", "relative_intensity": 5, "raman_active": true, "kinetic_energy": "O 81%"}, {"frequency_cm-1": 331, "symmetry": "B2 (∥ b)", "relative_intensity": 2, "raman_active": true, "kinetic_energy": "O 88%"}, {"frequency_cm-1": 332, "symmetry": "A2", "relative_intensity": null, "raman_active": true, "kinetic_energy": "O 54%, Ti 40%"}, {"frequency_cm-1": 334, "symmetry": "A1 (∥ c)", "relative_intensity": 1, "raman_active": true, "kinetic_energy": "O 82%"}, {"frequency_cm-1": 352, "symmetry": "A1 (∥ c)", "relative_intensity": 2, "raman_active": true, "kinetic_energy": "O 73%, Si 15%"}, {"frequency_cm-1": 359, "symmetry": "B2 (∥ b)", "relative_intensity": 0, "raman_active": true, "kinetic_energy": "O 66%, Ti 27%"}, {"frequency_cm-1": 360, "symmetry": "A2", "relative_intensity": null, "raman_active": true, "kinetic_energy": "O 94%"}, {"frequency_cm-1": 366, "symmetry": "B2 (∥ b)", "relative_intensity": 9, "raman_active": true, "kinetic_energy": "O 73%, Ti 22%"}, {"frequency_cm-1": 367, "symmetry": "A1 (∥ c)", "relative_intensity": 2, "raman_active": true, "kinetic_energy": "O 66%, Ti 16%"}, {"frequency_cm-1": 369, "symmetry": "B1 (∥ a)", "relative_intensity": 0, "raman_active": true, "kinetic_energy": "O 86%"}, {"frequency_cm-1": 376, "symmetry": "A2", "relative_intensity": null, "raman_active": true, "kinetic_energy": "O 84%"}, {"frequency_cm-1": 378, "symmetry": "B1 (∥ a)", "relative_intensity": 31, "raman_active": true, "kinetic_energy": "O 74%, Ti 23%"}, {"frequency_cm-1": 392, "symmetry": "A2", "relative_intensity": null, "raman_active": true, "kinetic_energy": "O 86%"}, {"frequency_cm-1": 393, "symmetry": "B2 (∥ b)", "relative_intensity": 14, "raman_active": true, "kinetic_energy": "O 76%, Ti 15%"}, {"frequency_cm-1": 399, "symmetry": "A1 (∥ c)", "relative_intensity": 0, "raman_active": true, "kinetic_energy": "O 91%"}, {"frequency_cm-1": 401, "symmetry": "B1 (∥ a)", "relative_intensity": 0, "raman_active": true, "kinetic_energy": "O 62%, Si 37%"}, {"frequency_cm-1": 409, "symmetry": "B2 (∥ b)", "relative_intensity": 33, "raman_active": true, "kinetic_energy": "O 65%, Ti 22%"}, {"frequency_cm-1": 412, "symmetry": "A2", "relative_intensity": null, "raman_active": true, "kinetic_energy": "O 88%"}, {"frequency_cm-1": 414, "symmetry": "B2 (∥ b)", "relative_intensity": 0, "raman_active": true, "kinetic_energy": "O 93%"}, {"frequency_cm-1": 416, "symmetry": "A1 (∥ c)", "relative_intensity": 1, "raman_active": true, "kinetic_energy": "O 78%"}, {"frequency_cm-1": 432, "symmetry": "B1 (∥ a)", "relative_intensity": 0, "raman_active": true, "kinetic_energy": "O 86%"}, {"frequency_cm-1": 435, "symmetry": "B2 (∥ b)", "relative_intensity": 1, "raman_active": true, "kinetic_energy": "O 65%, Ti 19%, Si 15%"}, {"frequency_cm-1": 445, "symmetry": "A1 (∥ c)", "relative_intensity": 0, "raman_active": true, "kinetic_energy": "O 86%"}, {"frequency_cm-1": 458, "symmetry": "B1 (∥ a)", "relative_intensity": 0, "raman_active": true, "kinetic_energy": "O 55%, Si 33%"}, {"frequency_cm-1": 465, "symmetry": "A2", "relative_intensity": null, "raman_active": true, "kinetic_energy": "O 63%, Si 37%"}, {"frequency_cm-1": 474, "symmetry": "A1 (∥ c)", "relative_intensity": 4, "raman_active": true, "kinetic_energy": "O 72%, Si 23%"}, {"frequency_cm-1": 478, "symmetry": "B2 (∥ b)", "relative_intensity": 4, "raman_active": true, "kinetic_energy": "O 69%, Si 24%"}, {"frequency_cm-1": 488, "symmetry": "A1 (∥ c)", "relative_intensity": 8, "raman_active": true, "kinetic_energy": "O 61%, Si 23%, Ti 15%"}, {"frequency_cm-1": 495, "symmetry": "B2 (∥ b)", "relative_intensity": 2, "raman_active": true, "kinetic_energy": "O 57%, Si 37%"}, {"frequency_cm-1": 502, "symmetry": "B1 (∥ a)", "relative_intensity": 0, "raman_active": true, "kinetic_energy": "O 57%, Si 35%"}, {"frequency_cm-1": 504, "symmetry": "A2", "relative_intensity": null, "raman_active": true, "kinetic_energy": "O 54%, Si 32%"}, {"frequency_cm-1": 505, "symmetry": "B2 (∥ b)", "relative_intensity": 0, "raman_active": true, "kinetic_energy": "O 55%, Si 28%, Ti 16%"}, {"frequency_cm-1": 523, "symmetry": "A1 (∥ c)", "relative_intensity": 17, "raman_active": true, "kinetic_energy": "O 58%, Si 32%"}, {"frequency_cm-1": 532, "symmetry": "A2", "relative_intensity": null, "raman_active": true, "kinetic_energy": "O 58%, Si 24%, Ti 17%"}, {"frequency_cm-1": 546, "symmetry": "A2", "relative_intensity": null, "raman_active": true, "kinetic_energy": "O 71%, Si 27%"}, {"frequency_cm-1": 558, "symmetry": "B2 (∥ b)", "relative_intensity": 0, "raman_active": true, "kinetic_energy": "O 63%, Si 34%"}, {"frequency_cm-1": 565, "symmetry": "B1 (∥ a)", "relative_intensity": 3, "raman_active": true, "kinetic_energy": "O 58%, Si 32%"}, {"frequency_cm-1": 598, "symmetry": "A1 (∥ c)", "relative_intensity": 0, "raman_active": true, "kinetic_energy": "O 63%, Si 24%"}, {"frequency_cm-1": 630, "symmetry": "B1 (∥ a)", "relative_intensity": 5, "raman_active": true, "kinetic_energy": "O 54%, Si 45%"}, {"frequency_cm-1": 657, "symmetry": "A1 (∥ c)", "relative_intensity": 1, "raman_active": true, "kinetic_energy": "O 55%, Si 44%"}, {"frequency_cm-1": 684, "symmetry": "A2", "relative_intensity": null, "raman_active": true, "kinetic_energy": "Si 55%, O 42%"}, {"frequency_cm-1": 691, "symmetry": "B2 (∥ b)", "relative_intensity": 0, "raman_active": true, "kinetic_energy": "Si 51%, O 48%"}, {"frequency_cm-1": 702, "symmetry": "A2", "relative_intensity": null, "raman_active": true, "kinetic_energy": "Si 58%, O 39%"}, {"frequency_cm-1": 704, "symmetry": "B2 (∥ b)", "relative_intensity": 6, "raman_active": true, "kinetic_energy": "Si 59%, O 38%"}, {"frequency_cm-1": 718, "symmetry": "B2 (∥ b)", "relative_intensity": 2, "raman_active": true, "kinetic_energy": "O 80%, Ti 19%"}, {"frequency_cm-1": 720, "symmetry": "A1 (∥ c)", "relative_intensity": 65, "raman_active": true, "kinetic_energy": "O 80%, Ti 19%"}, {"frequency_cm-1": 750, "symmetry": "B1 (∥ a)", "relative_intensity": 1, "raman_active": true, "kinetic_energy": "Si 86%", "motion": "stretches Si–O"}, {"frequency_cm-1": 775, "symmetry": "A1 (∥ c)", "relative_intensity": 1, "raman_active": true, "kinetic_energy": "Si 78%, O 21%", "motion": "stretches Si–O"}, {"frequency_cm-1": 860, "symmetry": "B2 (∥ b)", "relative_intensity": 0, "raman_active": true, "kinetic_energy": "O 69%, Ti 25%"}, {"frequency_cm-1": 861, "symmetry": "A1 (∥ c)", "relative_intensity": 1, "raman_active": true, "kinetic_energy": "O 71%, Ti 22%"}, {"frequency_cm-1": 887, "symmetry": "B1 (∥ a)", "relative_intensity": 0, "raman_active": true, "kinetic_energy": "O 76%, Si 23%", "motion": "stretches Si–O"}, {"frequency_cm-1": 908, "symmetry": "A2", "relative_intensity": null, "raman_active": true, "kinetic_energy": "O 65%, Si 35%", "motion": "stretches Si–O"}, {"frequency_cm-1": 917, "symmetry": "A2", "relative_intensity": null, "raman_active": true, "kinetic_energy": "O 65%, Si 35%", "motion": "stretches Si–O"}, {"frequency_cm-1": 936, "symmetry": "B2 (∥ b)", "relative_intensity": 34, "raman_active": true, "kinetic_energy": "O 67%, Si 33%", "motion": "stretches Si–O"}, {"frequency_cm-1": 938, "symmetry": "B1 (∥ a)", "relative_intensity": 100, "raman_active": true, "kinetic_energy": "O 58%, Si 42%", "motion": "stretches Si–O"}, {"frequency_cm-1": 947, "symmetry": "A1 (∥ c)", "relative_intensity": 2, "raman_active": true, "kinetic_energy": "O 71%, Si 27%", "motion": "stretches Si–O"}, {"frequency_cm-1": 948, "symmetry": "B2 (∥ b)", "relative_intensity": 12, "raman_active": true, "kinetic_energy": "O 70%, Si 29%", "motion": "stretches Si–O"}, {"frequency_cm-1": 956, "symmetry": "B1 (∥ a)", "relative_intensity": 0, "raman_active": true, "kinetic_energy": "O 62%, Si 38%", "motion": "stretches Si–O"}, {"frequency_cm-1": 965, "symmetry": "A2", "relative_intensity": null, "raman_active": true, "kinetic_energy": "O 60%, Si 40%", "motion": "stretches Si–O"}, {"frequency_cm-1": 979, "symmetry": "A2", "relative_intensity": null, "raman_active": true, "kinetic_energy": "O 64%, Si 36%", "motion": "stretches Si–O"}, {"frequency_cm-1": 981, "symmetry": "A1 (∥ c)", "relative_intensity": 0, "raman_active": true, "kinetic_energy": "O 58%, Si 41%", "motion": "stretches Si–O"}, {"frequency_cm-1": 999, "symmetry": "A1 (∥ c)", "relative_intensity": 2, "raman_active": true, "kinetic_energy": "O 77%, Si 22%", "motion": "stretches Si–O"}, {"frequency_cm-1": 999, "symmetry": "B1 (∥ a)", "relative_intensity": 0, "raman_active": true, "kinetic_energy": "O 81%, Si 19%", "motion": "stretches Si–O"}, {"frequency_cm-1": 1004, "symmetry": "A1 (∥ c)", "relative_intensity": 14, "raman_active": true, "kinetic_energy": "O 78%, Si 21%", "motion": "stretches Si–O"}, {"frequency_cm-1": 1014, "symmetry": "B1 (∥ a)", "relative_intensity": 17, "raman_active": true, "kinetic_energy": "O 69%, Si 31%", "motion": "stretches Si–O"}, {"frequency_cm-1": 1048, "symmetry": "B2 (∥ b)", "relative_intensity": 27, "raman_active": true, "kinetic_energy": "O 80%, Si 19%", "motion": "stretches Si–O"}, {"frequency_cm-1": 1054, "symmetry": "A1 (∥ c)", "relative_intensity": 0, "raman_active": true, "kinetic_energy": "O 71%, Si 29%", "motion": "stretches Si–O"}, {"frequency_cm-1": 1059, "symmetry": "B2 (∥ b)", "relative_intensity": 0, "raman_active": true, "kinetic_energy": "O 66%, Si 33%", "motion": "stretches Si–O"}, {"frequency_cm-1": 1059, "symmetry": "A2", "relative_intensity": null, "raman_active": true, "kinetic_energy": "O 81%, Si 19%", "motion": "stretches Si–O"}, {"frequency_cm-1": 1091, "symmetry": "B2 (∥ b)", "relative_intensity": 15, "raman_active": true, "kinetic_energy": "O 67%, Si 33%", "motion": "stretches Si–O"}, {"frequency_cm-1": 1166, "symmetry": "B1 (∥ a)", "relative_intensity": 0, "raman_active": true, "kinetic_energy": "O 85%", "motion": "stretches Si–O"}, {"frequency_cm-1": 1183, "symmetry": "A1 (∥ c)", "relative_intensity": 42, "raman_active": true, "kinetic_energy": "O 82%, Si 18%", "motion": "stretches Si–O"}, {"frequency_cm-1": 1187, "symmetry": "A2", "relative_intensity": null, "raman_active": true, "kinetic_energy": "O 83%, Si 17%", "motion": "stretches Si–O"}, {"frequency_cm-1": 1190, "symmetry": "B2 (∥ b)", "relative_intensity": 0, "raman_active": true, "kinetic_energy": "O 82%, Si 17%", "motion": "stretches Si–O"}]}}, "ground_state": {"method": "r²SCAN", "program": "dft", "energy_above_hull_meV_per_atom": 15, "magnetic_order": "none"}, "notes_on_the_results": {"notes": ["No line or strength counts as a value, since the structure is unstable.", "The Born charges, as means over directions and each element's atoms, are 1.11 for Na, 2.71 for Ba, 4.60 for Ti, 3.50 for Si and −2.01 for O. A line's dipole needn't follow from the mean Born charges, since their principal values run from 2.05 to 3.21 for Ba and from −4.00 to −0.89 for O.", "An imaginary frequency means that in r²SCAN the crystal would distort along that vibration. Moving the atoms along the vibration at 80i cm⁻¹ would lower the space group to Cm."]}, "run_times": {"this_property": ["r²SCAN DFPT Γ-point phonons, permittivity and Born charges with their ground state (46 atoms, 3×3×3 k-mesh, further k-points of its own for the field's response): 7.5 min on 16 vCPUs (Intel Xeon)."]}}